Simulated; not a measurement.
{"formula": "RhP3O9", "space_group": "P-1", "property": "band gap under pressure", "method": {"name": "r²SCAN, from cells of slightly less and more volume with the shape and atoms relaxed, at 0 K", "program": "dft", "known_error": "In our tests of r²SCAN on nine mostly stiff crystals without moments, the gap's dE/d ln V was on average 1.0 eV from the measured one and its dE/dP 7 meV per GPa, though a soft crystal's error per GPa can be many times that."}, "notes": ["The remaining notes are on the crystal's structure and ground state.", "In our tests on compounds of Rh, Ir, Pd, Pt or Au with oxygen or a halogen, the gap in r²SCAN was typically 30 to 50% narrower than HSE06's, which may itself be too wide."], "caution": "Some of these results are doubtful; see the notes after them.", "structure": {"cell": {"a": 4.998, "b": 7.057, "c": 10.336, "alpha": 98.31, "beta": 92.12, "gamma": 92.09}, "sites": [["Rh", "1a", 0, 0, 0], ["Rh", "1g", 0, 0.5, 0.5], ["P", "2i", 0.2358, 0.3063, 0.2311], ["P", "2i", 0.4762, 0.047, 0.8203], ["P", "2i", 0.4998, 0.3377, 0.6419], ["O", "2i", 0.0843, 0.2941, 0.352], ["O", "2i", 0.0901, 0.2646, 0.1006], ["O", "2i", 0.186, 0.0776, 0.8435], ["O", "2i", 0.2034, 0.3573, 0.6262], ["O", "2i", 0.3296, 0.8811, 0.068], ["O", "2i", 0.337, 0.6582, 0.4763], ["O", "2i", 0.3807, 0.5115, 0.2372], ["O", "2i", 0.452, 0.8583, 0.3055], ["O", "2i", 0.4858, 0.1716, 0.2333]], "relaxed_in": "r²SCAN", "starting_structure": "a guess, made by putting other elements into another crystal's structure, and relaxing or resizing it with learned potentials"}, "values": {"gap_slope_with_pressure_meV_per_GPa": 12.0, "gap_slope_with_log_volume_eV": -0.28, "least_direct_gap_slope_with_log_volume_eV": 0.0, "hydrostatic_bulk_modulus_GPa": 23.3}, "ground_state": {"method": "r²SCAN", "program": "dft", "energy_above_hull_meV_per_atom": 0, "band_gap_eV": 2.44, "magnetic_order": "none"}, "notes_on_the_results": {"notes": ["With 2% less and more volume (steps of 0.02 in ln V), and the shape and atoms relaxed, the pressure changes by +0.48 and −0.45 GPa, which is a bulk modulus of 23.3 GPa. Each 1% of volume changes a by 0.18%, b by 0.49% and c by 0.31%, and the angles too.", "The r²SCAN gap changes by +5 meV when squeezed and by −6 meV when stretched, so dE/d ln V is −0.28 eV and dE/dP is 12.0 meV per GPa.", "The least direct gap changes by 0 meV when squeezed and by 0 meV when stretched, so its dE/d ln V is 0.00 eV and its dE/dP is −0.2 meV per GPa.", "A slope of under 1 eV in the volume is within the method's error, so even its sign is unsure."]}, "run_times": {"this_property": ["r²SCAN relaxation in a fixed cell, 9 runs (26 atoms, 120 k-points): from 26 s (4 steps) to 78 s (6 steps) on 16 vCPUs, summing to 6.3 min.", "r²SCAN single point with band energies, 3 runs (26 atoms, 30 k-points): from 6 s (bands at 38 k-points) to 13 s (bands at 75 k-points) on 16 vCPUs (AMD EPYC), summing to 31 s.", "Together these used 1.8 vCPU-hours."]}}